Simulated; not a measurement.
{"formula": "Zr2Nb4Ge3C3", "space_group": "C2/c", "property": "plasma frequency and Fermi velocity", "method": {"name": "r²SCAN", "program": "The DFT code and BoltzTraP2 26.3.1", "known_error": "In our tests on 28 metals, its plasma frequencies missed the measured ones by 13% in the median and were mostly too high, most of all in the magnets Fe and FeSn, at 1.7 and 2.6 times the measured."}, "notes": ["BoltzTraP2 interpolated the bands from 1248 irreducible k-points. The sums over the Fermi surface are at 300 K, without spin–orbit coupling. The plasma frequency is Drude's, unscreened. All electrons are taken to have one mean free path λ, which isn't calculated. Correlations that make electrons heavier are left out."], "structure": {"cell": {"a": 9.737, "b": 5.632, "c": 13.525, "beta": 104.02}, "sites": [["Zr", "8f", 0.0478, 0.0817, 0.8987], ["Nb", "8f", 0.1132, 0.414, 0.0885], ["Nb", "8f", 0.2216, 0.4182, 0.4114], ["Ge", "4e", 0, 0.5497, 0.25], ["Ge", "8f", 0.1832, 0.0995, 0.2507], ["C", "4c", 0.25, 0.25, 0], ["C", "8f", 0.0838, 0.2514, 0.4999]], "relaxed_in": "r²SCAN", "starting_structure": "a calculated one from the Open Quantum Materials Database"}, "values": {"plasma_frequency_eV": 3.74, "rms_fermi_velocity_1e5_m_per_s": 4.05, "resistivity_times_mean_free_path_1e-16_ohm_m2": 16.3, "lowest_plasma_frequency_eV": 2.53, "highest_plasma_frequency_eV": 4.29, "resistivity_times_mean_free_path_along_best_axis_1e-16_ohm_m2": 12.7, "resistivity_times_mean_free_path_along_worst_axis_1e-16_ohm_m2": 30.7}, "ground_state": {"method": "r²SCAN", "program": "dft", "energy_above_hull_meV_per_atom": 37, "magnetic_order": "none"}, "notes_on_the_results": {"notes": ["The plasma frequency is 4.29 eV along a, 4.13 along b and 2.53 normal to the ab plane, with a root mean square of 3.74. On their own k-mesh, these sums have 0.49 states per eV and atom at the Fermi level.", "The resistivity times λ is 12.7 × 10⁻¹⁶ Ω m² along a, 13.7 along b and 30.7 normal to the ab plane, with a harmonic mean of 16.3."]}, "run_times": {"this_property": ["r²SCAN single point with band energies, 8 runs (24 atoms, 144 k-points): from 25 s (bands at 70 k-points) to 2.7 min (bands at 468 k-points) on 16 vCPUs, summing to 12 min.", "BoltzTraP2, band interpolation and Boltzmann transport, 4 runs (24 atoms): from 4 s (11 bands, 70 irreducible k-points) to 12 s (12 bands, 1,248 irreducible k-points) on 4 vCPUs, summing to 25 s.", "Together these used 3.2 vCPU-hours."]}}